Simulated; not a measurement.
{"formula": "Ti4Mo3Zn", "space_group": "Pmmm", "property": "Bader charges", "method": {"name": "r²SCAN, with Bader's analysis of the density", "program": "our DFT code", "known_error": "In our tests on over 100 crystals, our DFT code's and VASP's mean charges of an element differed by 0.01 e in the median, and by about 0.3 e at most, in perchlorates, where our DFT code's match a calculation with all the electrons."}, "notes": ["Sites are numbered by element in the order of the structure's list, and are given only where an element's atoms differ by 0.05 e or more.", "A Bader charge is not an oxidation state: in a salt it's usually smaller, and in an alloy it also counts how the atoms share the space.", "Our own script averages the atoms' charges, and gives any maximum of the density on a bond between two like atoms of a non-metal or metalloid to those atoms.", "Electrons between the atoms, as in an electride, count as an atom's unless the density has a maximum there."], "values": {"mean_charges_e": {"Ti": 1.1, "Mo": -1.15, "Zn": -0.97}, "charges_of_unlike_sites_e": {"Ti1": 1.11, "Ti2": 1.06, "Ti3": 1.12, "Mo1": -1.21, "Mo2": -1.12}, "mean_basin_volumes_Å3": {"Ti": 10.8, "Mo": 21.3, "Zn": 18.3}}, "structure": {"cell": {"a": 3.199, "b": 4.536, "c": 8.625}, "sites": [["Ti", "1a", 0, 0, 0], ["Ti", "1c", 0, 0, 0.5], ["Ti", "2r", 0, 0.5, 0.2397], ["Mo", "1f", 0.5, 0.5, 0], ["Mo", "2s", 0.5, 0, 0.2563], ["Zn", "1h", 0.5, 0.5, 0.5]], "relaxed_in": "r²SCAN", "starting_structure": "a calculated one from the Alexandria database"}, "ground_state": {"method": "r²SCAN", "program": "our DFT code", "energy_above_hull_meV_per_atom": 55, "magnetic_order": "none"}, "run_times": {"this_property": ["Our DFT code, r²SCAN single point with Bader charges (8 atoms, 720 k-points): 36 s on 4 vCPUs (AMD EPYC)."]}}